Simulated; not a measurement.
{"formula": "C2H5FeN2O3S", "space_group": "C2/c", "property": "relaxed structure and formation energy", "method": {"name": "r²SCAN+rVV10", "program": "dft", "known_error": "On molecular and organic crystals with hydrogen in our tests, none with a Hubbard U, it put 14 formation energies 0.1 eV per atom below their measured enthalpies, and made volumes 5% too small, on average. Its competing phases and elements may have used any of our builds. Put on one zero, their energies agreed within 0.13 meV per atom in nine of ten, but about one magnetic run in fifty ended in another state."}, "notes": ["The hull is built from a list of measured and predicted phases of these elements, in the same method. Most of those were relaxed by a learned potential and then loosely by DFT, which in a few left the potential's cell as it was.", "In our tests the cohesive energies of 22 transition metals missed by 0.4 eV per atom on average, and a compound carries its elements' errors in proportion.", "The formation energy leaves out zero-point energy, which matters with so much hydrogen.", "The cohesive energy is relative to free atoms, and not to free molecules.", "An organic compound can lie far above the hull and still keep, since its bonds change only over high barriers.", "The groups are judged by their atoms' distances, and leave out bonds to metals.", "A label such as C1 counts that element's sites, in the structure's order.", "Our list of phases has no other structure of this formula, so none was compared.", "Without a U, the gap in r²SCAN+rVV10 of a compound with moments on an open d shell can be several times too narrow.", "r²SCAN+rVV10 can choose the wrong magnetic order, or give one to a crystal that really has none."], "caution": "Some of these results are doubtful; see the notes after them.", "values": {"formation_energy_eV_per_atom": -0.332, "energy_above_hull_meV_per_atom": 457, "cohesive_energy_eV_per_atom": 4.13, "band_gap_eV": 1.76, "gap_is_direct": false, "least_direct_gap_eV": 1.81, "density_g_per_cm3": 2.16, "volume_Å3_per_atom": 10.59, "magnetic_order": "antiferromagnetic", "kind_of_order_is_decided_in_this_method": true, "net_moment_μB_per_formula_unit": 0.0, "covalent_groups_of_non_metals_per_formula_unit": {"C2H5OS": 1, "NO": 2}, "dimensions_of_bonding": 0, "is_polar": false, "nearest_neighbours_Å": {"O–H": 0.98, "C–H": 1.09, "O–N": 1.16, "Fe–N": 1.64, "C–S": 1.82}, "neighbours": {"Fe": "2 N at 1.64 Å (118° apart), 2 S at 2.22 Å and 1 Fe at 2.67 Å [FeN₂S₂ tetrahedron, angles 105 to 118°]", "C1": "2 H at 1.09 Å (109° apart), 1 C at 1.52 Å and 1 S at 1.82 Å (C–C–S 109°)", "C2": "2 H at 1.09 and 1.10 Å (108° apart), 1 O at 1.42 Å and 1 C at 1.52 Å (O–C–C 109°)", "O1 and O2": "1 N at 1.16 Å", "O3": "1 H at 0.98 Å and 1 C at 1.42 Å", "N1 and N2": "1 O at 1.16 Å and 1 Fe at 1.64 Å (O–N–Fe 169 to 171°)", "H1, H2, H3 and H4": "1 C at 1.09 to 1.10 Å", "H5": "1 O at 0.98 Å, facing 1 O at 1.77 Å (O–H···O 170°)", "S": "1 C at 1.82 Å and 2 Fe at 2.22 Å"}, "lowest_mixture_of_other_formulas": [{"formula": "NH4CH2O2N", "space_group": "Ibam", "share_of_atoms": 0.368, "formation_energy_eV_per_atom": -0.731, "structure_is_from": "the Materials Project"}, {"formula": "NH4HCO3", "space_group": "Pccn", "share_of_atoms": 0.312, "formation_energy_eV_per_atom": -0.965, "structure_is_from": "the Materials Project"}, {"formula": "FeS2", "space_group": "Pnnm", "share_of_atoms": 0.107, "formation_energy_eV_per_atom": -0.57, "structure_is_from": "the Materials Project"}, {"formula": "Fe2O3", "space_group": "R-3c", "share_of_atoms": 0.089, "formation_energy_eV_per_atom": -1.735, "structure_is_from": "the Materials Project"}, {"formula": "C", "share_of_atoms": 0.078}, {"formula": "N2", "space_group": "P4_2/mnm", "share_of_atoms": 0.045, "formation_energy_eV_per_atom": -0.047, "structure_is_from": "the Materials Project"}], "energy_above_that_mixture_meV_per_atom": 457}, "measured": ["Measured at 150 K: a = 16.943 Å, b = 5.007 Å, c = 14.931 Å and β = 94.33° (Lee and Chiou, Acta Crystallographica E, 2009; COD 2224349). The relaxed volume is 6.1% smaller. In the measured cell, the relaxed fractional coordinates put every atom but H within 0.14 Å of its measured place, and every H within 0.30 Å. A measured place of H is often rough, above all where it was found with X-rays, which hardly see H and put it too near the atom that it is bonded to.", "Measured: volume 11.28 Å³/atom (150 K, diffraction)."], "structure": {"cell": {"a": 16.413, "b": 4.968, "c": 14.618, "beta": 95.9}, "sites": [["Fe", "8f", 0.0639, 0.0095, 0.0641], ["C", "8f", 0.1108, 0.1342, 0.8517], ["C", "8f", 0.189, 0.2998, 0.8586], ["O", "8f", 0.0789, 0.3686, 0.2122], ["O", "8f", 0.201, 0.3265, 0.5713], ["O", "8f", 0.2343, 0.2347, 0.7839], ["N", "8f", 0.0661, 0.2258, 0.1492], ["N", "8f", 0.1418, 0.1961, 0.5603], ["H", "8f", 0.0766, 0.1664, 0.7845], ["H", "8f", 0.123, 0.0801, 0.3613], ["H", "8f", 0.1738, 0.514, 0.8566], ["H", "8f", 0.2259, 0.2595, 0.9239], ["H", "8f", 0.2464, 0.4035, 0.7532], ["S", "8f", 0.0455, 0.2543, 0.9369]], "relaxed_in": "r²SCAN+rVV10", "before_relaxation": {"source": "a measured one from the Crystallography Open Database", "space_group": "C2/c", "cell": {"a": 16.943, "b": 5.007, "c": 14.931, "beta": 94.33}, "sites": [["Fe", "8f", 0.0623, 0.0096, 0.0621], ["C", "8f", 0.1083, 0.1311, 0.8513], ["C", "8f", 0.1855, 0.2848, 0.8569], ["O", "8f", 0.0776, 0.3658, 0.2094], ["O", "8f", 0.1978, 0.3213, 0.5663], ["O", "8f", 0.2298, 0.2112, 0.7831], ["N", "8f", 0.0647, 0.2257, 0.147], ["N", "8f", 0.1397, 0.195, 0.5569], ["H", "8f", 0.081, 0.1523, 0.7907], ["H", "8f", 0.119, 0.0613, 0.3615], ["H", "8f", 0.1747, 0.4791, 0.8551], ["H", "8f", 0.2164, 0.2436, 0.9142], ["H", "8f", 0.2409, 0.3487, 0.7544], ["S", "8f", 0.0454, 0.2568, 0.9358]]}}, "notes_on_the_results": {"notes": ["DFT reaches this structure both by itself and after a learned potential has taken the relaxation's first steps. No distortion of lower symmetry was looked for, except any that an order of spins or orbitals brings, so the crystal may be unstable against one.", "Some of its opposed spins lie within one molecule or ion, so they may only be paired there, with no long-range order.", "Its volume ends 6% smaller than in the measured structure from which it began. The calculation leaves out thermal and zero-point expansion.", "The strongest bonds, judged by their lengths, form separate Fe₂C₄O₆N₄H₁₀S₂ groups, and the shortest contact between those is O–H at 1.77 Å. Between atoms other than H it is O–O at 2.74 Å.", "The formation energy is relative to ferromagnetic bcc Fe, graphite, O₂ molecules, N₂ molecules, H₂ molecules and orthorhombic S₈.", "The FeS₂ in the mixture lies 7 meV per atom below its usual form, which is in space group Pa-3 (COD 7700358).", "The relaxed crystal is itself among the listed phases, and the Materials Project or the COD lists a sample in its space group.", "The band gap is indirect, from the zone-boundary point k = (0.5, 0.5, 0) to the zone-boundary point k = (1, 0, 0). The least direct gap lies at the zone-boundary point k = (0.5, 0.5, 0). Here k is in the reciprocal axes of the conventional cell."]}, "run_times": {"relaxation_and_ground_state": ["The learned potential PET-OMat, first guess at the structure, which DFT may not use (56 atoms): 41 s on 4 vCPUs (AMD EPYC).", "r²SCAN+rVV10 single point, 25 runs: from 15 s (56 atoms, 24 k-points, spin-polarised, light settings) to 2.3 min (112 atoms, 48 k-points, spin-polarised, light settings) on 16 vCPUs, summing to 20 min.", "r²SCAN+rVV10 relaxation, 11 runs (56 atoms): from 33 s (40 k-points, spin-polarised, 2 steps) to 4.2 min (25 k-points, spin-polarised, 14 steps) on 16 vCPUs (Intel Xeon), summing to 15 min.", "r²SCAN+rVV10 single point with band energies, 2 runs (56 atoms, 80 k-points, spin-polarised): 2.8 min (bands at 35 k-points) and 3.9 min (bands at 12 k-points) on 16 vCPUs (Intel Xeon).", "Together these used 11 vCPU-hours."]}}